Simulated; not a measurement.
{"formula": "Zr4PN2S", "space_group": "P-6m2", "property": "relaxed structure and formation energy", "method": {"name": "r²SCAN", "program": "dft", "known_error": "On compounds other than oxides and halides in our tests, it missed measured formation enthalpies by 0.06 eV per atom and volumes by 1.6% on average. Its competing phases and elements may have used any of our builds. Put on one zero, their energies agreed within 0.13 meV per atom in nine of ten, but about one magnetic run in fifty ended in another state."}, "notes": ["A learned potential took the relaxation's first steps, and DFT finished it. No distortion of lower symmetry was looked for, except any that an order of spins or orbitals brings, so the crystal may be unstable against one.", "The hull is built from a list of measured and predicted phases of these elements, in the same method. Most of those were relaxed by a learned potential and then loosely by DFT, which in a few left the potential's cell as it was.", "In our tests the cohesive energies of 22 transition metals missed by 0.4 eV per atom on average, and a compound carries its elements' errors in proportion.", "The states at the Fermi level are averaged over about 0.1 eV.", "A label such as Zr1 counts that element's sites, in the structure's order.", "Our list of phases has no other structure of this formula, so none was compared."], "structure": {"cell": {"a": 3.411, "c": 11.958}, "sites": [["Zr", "2g", 0, 0, 0.3488], ["Zr", "2h", "1/3", "2/3", 0.1489], ["P", "1a", 0, 0, 0], ["N", "2i", "2/3", "1/3", 0.2499], ["S", "1d", "1/3", "2/3", 0.5]], "relaxed_in": "r²SCAN", "before_relaxation": {"source": "a calculated one from the Open Quantum Materials Database", "space_group": "P-6m2", "cell": {"a": 3.409, "c": 12.036}, "sites": [["Zr", "2g", 0, 0, 0.3498], ["Zr", "2h", "1/3", "2/3", 0.1487], ["P", "1a", 0, 0, 0], ["N", "2i", "2/3", "1/3", 0.2501], ["S", "1d", "1/3", "2/3", 0.5]]}}, "values": {"formation_energy_eV_per_atom": -1.735, "energy_above_hull_meV_per_atom": 96, "cohesive_energy_eV_per_atom": 6.57, "band_gap_eV": 0.0, "states_at_fermi_level_per_eV_per_atom": 0.4, "unenhanced_sommerfeld_coefficient_mJ_per_K2_per_mol_of_atoms": 0.93, "density_g_per_cm3": 6.28, "volume_Å3_per_atom": 15.06, "magnetic_order": "none", "dimensions_of_bonding": 3, "is_polar": false, "nearest_neighbours_Å": {"Zr–N": 2.3, "Zr–P": 2.66, "Zr–S": 2.67}, "neighbours": {"Zr1": "3 N at 2.30 Å, 3 S at 2.67 Å and 10 Zr (3 at 3.10, 6 at 3.41 and 1 at 3.62 Å) [ZrN₃S₃ octahedron, angles 79 to 96°]", "Zr2": "3 N at 2.31 Å, 3 P at 2.66 Å and 10 Zr (3 at 3.10, 6 at 3.41 and 1 at 3.56 Å) [ZrN₃P₃ octahedron, angles 80 to 95°]", "P": "6 Zr at 2.66 Å", "N": "6 Zr (3 at 2.30 and 3 at 2.31 Å)", "S": "6 Zr at 2.67 Å"}, "lowest_mixture_of_other_formulas": [{"formula": "ZrN", "space_group": "P6_3/mmc", "share_of_atoms": 0.5, "formation_energy_eV_per_atom": -1.953, "structure_is_from": "our own calculations"}, {"formula": "ZrP", "space_group": "P6_3/mmc", "share_of_atoms": 0.25, "formation_energy_eV_per_atom": -1.557, "structure_is_from": "the Materials Project"}, {"formula": "ZrS", "space_group": "P-6m2", "share_of_atoms": 0.25, "formation_energy_eV_per_atom": -1.859, "structure_is_by_analogy": true}], "energy_above_that_mixture_meV_per_atom": 96}, "notes_on_the_results": {"notes": ["Through its 3 N and 3 S, Zr1 shares a face with 1 Zr, edges with 9 Zr, and corners with 9 Zr (Zr–N/S–Zr 137 to 179°). Through its 3 P and 3 N, Zr2 shares a face with 1 Zr, edges with 9 Zr, and corners with 9 Zr (Zr–N/P–Zr 136 to 179°).", "The formation energy is relative to ω-Zr (lower in r²SCAN than its usual form), black P (measured enthalpies usually start from red P or else from white P, which lies higher), N₂ molecules and orthorhombic S₈.", "The ZrN in the mixture lies 16 meV per atom below a measured form, which is in space group Fm-3m (COD 1538058).", "No lower state came from starting with parallel spins."]}, "run_times": {"relaxation_and_ground_state": ["The learned potential PET-MAD, first guess at the structure, which DFT may not use (8 atoms): 11 s on 4 vCPUs (AMD EPYC).", "r²SCAN single point, 5 runs (8 atoms): from 7 s (300 k-points, light settings) to 12 s (1,125 k-points) on 4 vCPUs (AMD EPYC), summing to 50 s.", "r²SCAN relaxation (8 atoms, 363 k-points, 6 steps): 15 s on 4 vCPUs (AMD EPYC).", "r²SCAN single point with band energies (8 atoms, 576 k-points, bands at 180 k-points): 22 s on 4 vCPUs (AMD EPYC).", "Together these used 6.5 vCPU-minutes."]}}